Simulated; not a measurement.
{"fragment": "AlI3", "formula": "AlI3", "face": "CoAl(110)", "about": "Part of a network of reactions for the thermal atomic layer deposition of CoAl on itself. The slab was cut from the crystal at rev-vdW-DF2's lattice (a = 2.839 Å), and is 6.2 Å thick, with its lowest 50% of atoms held and Al and Co outermost. It's the face that NiAl and RhAl have lowest in rev-vdW-DF2, and its surface energy is 5% above that of CoAl's own lowest, (210), at the middle of the film's range of chemical potentials. In rev-vdW-DF2's tests of this slab with Cl, CO and an adatom, a finer k-mesh than the energies' moved an energy of adsorption by up to 0.02 eV (0.8%), a wider cell (where the site was the same) by 0.006 eV (0.3%), and more held layers by 0.04 eV (1.9%), where the percentages are of those energies' mean size. The clean slab has no moment in rev-vdW-DF2, but r²SCAN+rVV10 has a magnetic state that is 41 meV an atom lower, which isn't used.", "method": "Plane-wave PAW DFT. rev-vdW-DF2 made the structures and vibrations, from starts that learned potentials proposed, and r²SCAN+rVV10, optB88-vdW and RPBE are single points on those structures. optB88-vdW is close kin to rev-vdW-DF2, so their agreement shows little, and RPBE has no dispersion, so it binds large fragments too weakly. A star marks what is adsorbed. Each fragment is alone in its cell on a clean face, where a film that grows is crowded and rough. Energies are electronic, with no zero-point energy unless they say so. The slab is Al32Co32, with its lowest 32 atoms held, in a cell of 0.91 nm² by 22.5 Å, with a dipole correction. Its k-mesh is 2×2 shifted for structures and 3×3 shifted for energies, which are extrapolated from a Gaussian smearing of 0.2 eV. Each energy had a search for lower electronic states. rev-vdW-DF2's also tested for a magnet, and the other methods have spin only where it found one. Free molecules and solids were relaxed in rev-vdW-DF2 too, in cells and meshes of their own, and each method has one cutoff for them and the slab. Atoms count as bonded within 1.22 times the sum of their covalent radii plus 0.1 Å, and hollows of different stacking aren't told apart. Wavenumbers are with the slab held still, so by the reduced mass the stretch of a bond to one of its atoms is too low, by up to about half where that atom is much the lighter.", "search": "The learned potential PET-MAD relaxed 112 starts, which were made by bringing the free molecule down onto the face, and as that could put its centre on the slab, 48 more that were docked. It then tried 64 changes to the lowest. Another learned potential relaxed 144 more starts. DFT relaxed 2 of the proposed structures.", "known_errors": ["Against 9 binding energies of H, O and small molecules on Ru, Rh and Ir, derived from measurements, the mean absolute error was 0.33 eV (29% of the mean size) in rev-vdW-DF2, 0.49 (43%) in r²SCAN+rVV10, 0.33 (29%) in optB88-vdW and 0.29 (25%) in RPBE. In rev-vdW-DF2, all of them were too strong. RPBE's error is mostly that of NH₃ and two alkanes, which it binds too weakly or not at all. In rev-vdW-DF2, 7 differences between them of over 0.2 eV (0.61 on average) were 25% off, and 100% had the right sign. So rev-vdW-DF2 missed our pass mark (0.2 eV and 25%, with differences under 50% off and 85% right in sign). Trends between faces are barely tested. No measured case had a halogen, a precursor or a large ligand, or was on Mo or a compound.", "In all 26 whole reactions that were checked against tabulated enthalpies (of metal halides, carbonyls and RuO₄), all four methods put the way from the gaseous precursor to the film too far uphill, by a mean 1.6 to 1.9 eV a molecule (47% to 57% of the mean size). Their spread doesn't show this error, and how it's shared among the steps is unknown.", "A random 75 early fragments were searched again, about three times as hard and from another seed. In rev-vdW-DF2 that found a state over 0.1 eV lower (3% of a mean formation energy) in 6 of them, by at most 0.8 eV. The larger ones among them had had about 50 to 65 starts on PET-MAD, where later ones have 112."], "first_starts_that_became_something_else_on_PET-MAD": {"AlI* + 2 I*": 67, "AlI2* + I*": 25}, "adsorption_energy_eV": {"reaction": "AlI3(g) → AlI3*", "rev-vdW-DF2": -3.56, "r²SCAN+rVV10": -3.9, "optB88-vdW": -3.36, "RPBE": -2.09, "range": "1.81 eV, 56% of their mean size (0.54 eV without RPBE)", "signs": "agree"}, "formation_energy_eV": {"reaction": "Al(solid) + 3 HI(g) → AlI3* + 1.5 H2(g)", "rev-vdW-DF2": -6.27, "r²SCAN+rVV10": -6.74, "optB88-vdW": -6.31, "RPBE": -4.77, "range": "1.97 eV, 33% of their mean size (0.47 eV without RPBE)", "signs": "agree"}, "desorption": {"about": "Whole, by detailed balance with an ideal gas, assuming that every collision sticks with no barrier, on 15 sites a nm². It may react sooner. The adsorbate's atoms vibrate harmonically on a rigid slab, with imaginary modes and those under 50 cm⁻¹ raised to that, which understates the entropy of what is loosely bound.", "°C": [200, 300, 400], "rev-vdW-DF2_zero_point_change_on_adsorbing_eV": 0.01, "free_energy_of_adsorption_at_10_Pa_eV": {"rev-vdW-DF2": [-2.17, -1.9, -1.63], "r²SCAN+rVV10": [-2.52, -2.24, -1.97], "optB88-vdW": [-1.97, -1.7, -1.43], "RPBE": [-0.71, -0.43, -0.16]}, "log10_rate_constant_per_s": {"rev-vdW-DF2": [-19.5, -13.1, -8.7], "r²SCAN+rVV10": [-23.2, -16.2, -11.2], "optB88-vdW": [-17.4, -11.4, -7.2], "RPBE": [-3.9, -0.3, 2.3], "range": [19.3, 15.9, 13.5], "range_without_RPBE": [5.8, 4.8, 4.0]}}, "in_rev-vdW-DF2": {"bonded": "Al to 2 Al and 2 Co; I to 2 Al and 2 Co (×2)", "bonds_to_the_slab_Å": {"Al1–Co(s)": [2.35, 2.35], "Al1–Al(s)": [2.82, 2.82], "I2–Co(s)": [2.54, 2.74], "I2–Al(s)": [3.06, 3.07], "I3–Co(s)": [2.54, 2.74], "I3–Al(s)": [3.07, 3.07]}, "own_bonds_Å": {"Al1–I2": 3.16, "Al1–I3": 3.16, "Al1–I4": 2.51}, "bader_charge_e": 0.05, "bader_charges_e": {"Al1": 1.44, "I2": -0.35, "I3": -0.35, "I4": -0.68}, "work_function_eV": {"clean": 5.0, "with_it": 4.78}, "d_band_centre_of_the_bonded_atoms_when_clean_eV": -0.72, "largest_move_of_a_slab_atom_Å": 0.21, "wavenumbers_cm-1": "14 31 31 45 71 76 99 122 125 151 200 419", "poses_and_their_eV_above_it_on_the_structures_mesh": [["Al to 2 Al and 2 Co; I to 2 Al and 2 Co (×2)", 0.0], ["Al to 2 Al and 1 Co; I to 1 Co (×2); I to 2 Al and 1 Co", 0.33]], "structure_Å": "Al1 0.00 0.00 1.87; I2 -1.81 -2.57 2.14; I3 1.82 2.57 2.14; I4 0.00 0.00 4.38; Al(s) 1.69 -1.20 -0.05; Al(s) -1.69 1.20 -0.05; Co(s) -0.83 -1.17 0.00; Co(s) 0.83 1.17 0.00; Al(s) -3.36 -1.11 -0.07; Al(s) 0.08 -3.53 -0.07; Co(s) -2.43 -3.43 -0.17; Al(s) -0.08 3.53 -0.07; Al(s) 3.36 1.10 -0.07; Co(s) 2.43 3.43 -0.17"}, "run_times": ["a search for a fragment's poses with the learned potential PET-MAD (68 atoms): 641 s on 16 vCPUs (AMD EPYC).", "relaxations with a learned potential, and not DFT (68 atoms): 26 s on one shared H100.", "rev-vdW-DF2 relaxation of a slab, 3 runs (64 to 68 atoms): 17 to 51 s each on 16 vCPUs (AMD EPYC).", "rev-vdW-DF2 single point on a slab, with a search for lower electronic states, 3 runs (64 to 68 atoms): 11 to 466 s each on 16 vCPUs (AMD EPYC).", "r²SCAN+rVV10 single point on a slab, with a search for lower electronic states, 2 runs (64 to 68 atoms): 62 to 123 s each on 16 vCPUs (AMD EPYC).", "optB88-vdW single point on a slab, with a search for lower electronic states, 2 runs (64 to 68 atoms): 23 to 37 s each on 16 vCPUs (AMD EPYC).", "RPBE single point on a slab, with a search for lower electronic states, 2 runs (64 to 68 atoms): 15 to 39 s each on 16 vCPUs (AMD EPYC).", "rev-vdW-DF2 force constants of an adsorbate by finite differences in the DFT code (68 atoms): 240 s on 16 vCPUs (AMD EPYC)."]}